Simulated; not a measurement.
{"formula": "Sr3BiN", "space_group": "Pm-3m", "property": "point defect", "of": {"defect": "La on Sr's site"}, "method": {"name": "HSE06 supercell at one k-point, with the atoms held where r²SCAN+rVV10 left them after a search in PBEsol, and corrected for its size", "program": "VASP 6.6.1, with our DFT code for the band gap and the permittivities, and pydefect 0.10.1 for the correction", "known_error": "Twenty donors' levels were 0.13 eV from measured ones on average, but the eight deeper than 0.1 eV were 0.3 off and the worst 1.2."}, "notes": ["Charges from +1 to −1 were calculated, in a supercell of 50 atoms whose images lie 11.6 Å apart. There, at one mean-value k-point, away from Γ, VASP relaxed nine defect structures with PBEsol, and then, with r²SCAN+rVV10, the best at each charge that the defect held. A relaxation stops, often at its first step in the second functional, once it is predicted to gain under 4 meV more in the first or 8 meV in the second, and that gain is counted. One that runs out of steps may have up to 50 meV left. The size correction (after Kumagai and Oba) uses a static permittivity of 28.", "Only the nearest neighbours are listed, so longer bonds may be left out.", "A shallow level's depth isn't the hybrid's own, since the model takes its mass and permittivity from the study in r²SCAN.", "The remaining notes are on the crystal's structure and ground state.", "The ground state's two gaps alone don't show whether spin–orbit coupling has inverted the bands.", "Without spin–orbit coupling, the gap in r²SCAN+rVV10 of a compound of Pb, Bi or Po can be far wider than the real one, as it is in PbTe and Bi₂Te₃.", "With spin–orbit coupling a gap in r²SCAN+rVV10 is usually too narrow, unless the bands are inverted, so it needn't be nearer the real one than the gap without."], "caution": "Some of these results are doubtful; see the notes after them.", "structure": {"cell": {"a": 5.199}, "sites": [["Sr", "3c", 0, 0.5, 0.5], ["Bi", "1a", 0, 0, 0], ["N", "1b", 0.5, 0.5, 0.5]], "relaxed_in": "r²SCAN+rVV10", "starting_structure": "a calculated one from the Materials Project"}, "values": {"host_band_gap_eV": 0.92, "stable_charges": [1, 0], "transition_levels": [{"charges": "+1/0", "above_valence_band_eV": 0.92, "below_conduction_band_eV": 0.0, "kind": "shallow donor"}]}, "ground_state": {"method": "r²SCAN+rVV10", "program": "our DFT code", "energy_above_hull_meV_per_atom": 0, "magnetic_order": "none"}, "notes_on_the_results": {"notes": ["VASP then ran HSE06 on two of the defect's structures and on the perfect cell, with the atoms held. Those are the states that were stable in r²SCAN or might become so, with any other spin that lay lowest in PBEsol but that neither of the two could hold, and the hybrid hasn't tested any other charge. The valence-band top is the perfect cell's highest level, moved by r²SCAN's step from its k-point to the true top, and the gap of 0.9 eV is HSE06's by our DFT code. These values leave out spin–orbit coupling, which narrows the ground state's gap by 0.21 eV.", "As the Fermi level rises through the gap, the defect's charge goes from +1 to 0. (+1/0) is shallow: no deeper state of its electron was found, and a hydrogen-like model with a calculated band mass of 0.32 free-electron masses binds it by under 0.01 eV. No negative state was found to be stable in the gap.", "Counting from the valence-band top, the study from r²SCAN+rVV10's energies, in the same gap, has (+1/0) shallow, under 0.01 eV from the conduction-band bottom by a hydrogen-like model.", "At a charge of +1, it has 2 N at 2.39 Å, where Sr had 2 N at 2.60 Å.", "In HSE06 some of the charge is in a band at a charge of 0, so that state is left out.", "Where La has a partly filled d or f shell, its levels are less sure, since its structures and spins come from semilocal functionals, and a hybrid too can misplace such a shell. At a charge of −1 the extra electrons spread widely from each of the search's usual starting structures that settled in PBEsol, whose conduction band lies too low. So three distorted starting structures were relaxed again at a k-point where that band lies 0.49 eV higher. None gave a settled structure with those electrons localised in the gap. A DX centre isn't ruled out.", "These further numbers aren't settled. A state at a charge of 0 isn't counted, since some of the charge is in a band. If it is counted, then by HSE06's own states, at +1 and 0, (+1/0) lies 0.33 eV inside the conduction band. The energy of so spread an electron depends on the cell. At its one k-point, the perfect crystal's lowest empty level lies 0.50 eV above the conduction-band bottom, and the electron gains up to 0.09 eV by exchange with itself.", "The remaining notes are on the crystal's structure and ground state.", "Learned potentials relaxed some other structures of this formula and put them higher, and DFT didn't calculate them, so one may still be lower."]}, "run_times": {"this_property": ["Our DFT code, r²SCAN single point, 2 runs (5 atoms): 5 s (54 k-points) and 6 s (256 k-points) on 4 vCPUs (AMD EPYC).", "Our DFT code, r²SCAN single point with band energies, 3 runs (5 atoms): from 5 s (256 k-points, bands at 2 k-points) to 10 s (256 k-points, bands at 44 k-points) on 4 vCPUs (AMD EPYC), summing to 21 s.", "Our DFT code, HSE06 single point (5 atoms, 108 k-points): 14 s on 16 vCPUs (AMD EPYC).", "Our DFT code, r²SCAN DFPT Γ-point phonons, permittivity and Born charges with their ground state (5 atoms, 256 k-points, 2,048-point k-mesh for the density and further k-points of its own for the field's response): 26 s on 16 vCPUs (AMD EPYC).", "pydefect, finite-size charge corrections, 9 runs: 2 to 3 s each on 4 vCPUs (AMD EPYC), summing to 20 s.", "Its runs, timed or not, include those on the perfect crystal, and the semilocal search for the defect's structures."]}}